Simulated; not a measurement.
{"formula": "CaY2GaN", "space_group": "P4/mmm", "property": "Bader charges", "method": {"name": "r²SCAN, with Bader's analysis of the density", "program": "our DFT code", "known_error": "In our tests on over 100 crystals, our DFT code's and VASP's mean charges of an element differed by 0.01 e in the median, and by about 0.3 e at most, in perchlorates, where our DFT code's match a calculation with all the electrons."}, "notes": ["A Bader charge is not an oxidation state: in a salt it's usually smaller, and in an alloy it also counts how the atoms share the space.", "Our own script averages the atoms' charges, and gives any maximum of the density on a bond between two like atoms of a non-metal or metalloid to those atoms.", "Electrons between the atoms, as in an electride, count as an atom's unless the density has a maximum there."], "caution": "The crystal's structure or ground state is in some doubt; see the notes after the results.", "structure": {"cell": {"a": 4.767, "c": 4.74}, "sites": [["Ca", "1a", 0, 0, 0], ["Y", "2e", 0, 0.5, 0.5], ["Ga", "1c", 0.5, 0.5, 0], ["N", "1b", 0, 0, 0.5]], "relaxed_in": "r²SCAN", "starting_structure": "a calculated one from the Alexandria database"}, "values": {"mean_charges_e": {"Ca": 1.3, "Y": 1.59, "Ga": -2.45, "N": -2.04}, "mean_basin_volumes_Å3": {"Ca": 13.7, "Y": 17.5, "Ga": 42.6, "N": 16.4}}, "ground_state": {"method": "r²SCAN", "program": "our DFT code", "energy_above_hull_meV_per_atom": 42, "magnetic_order": "none"}, "notes_on_the_results": {"notes": ["The remaining notes are on the crystal's structure and ground state.", "The ground state's bands, in r²SCAN, touch or overlap only slightly, and that functional can close a real gap."]}, "run_times": {"this_property": ["Our DFT code, r²SCAN single point with Bader charges (5 atoms, 864 k-points): 11 s on 4 vCPUs (AMD EPYC)."]}}